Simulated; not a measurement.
{"film": "amorphous In–Ga oxide (In:Ga = 1:1)", "defect": "one H in an oxygen vacancy", "method": "Plane-wave PAW DFT in VASP 6.6.1, with the potentials In_d, Ga_d_GW, Zn, O and H, at 450 eV, in a periodic amorphous cell of about 72 metal atoms, made self-consistent at the one k-point (¼, ¼, ¼). Each run begins with a rough one in PBEsol, which in a charged cell gives a BRMIX warning, as it starts from neutral atoms. Every run is a single point at a structure that r²SCAN relaxed in our DFT code, in a cell that a learned potential had quenched. A defect's structure is a minimum from a search about one site. It needn't be the lowest there, nor its charge the stable one. The cell has one defect for about 100 O, and a uniform background cancels any charge. Its O are matched to the perfect film's by the least movement, which also names any vacant site, and a distance from the defect is from the nearest of that site and its H. r²SCAN and LAK are meta-GGAs, and HSE06 is a screened hybrid. A quadrupole coupling, as NMR sees it, is C_Q = eQV_zz/h, where V_zz is the largest principal value in size of the electric field gradient at the nucleus, with the atoms at rest and no spin. η is that tensor's asymmetry, from 0 to 1, and near 1 the sign of C_Q means little. Q is 2.85783 for ²H, −25.58 for ¹⁷O, 772 for ¹¹⁵In, 107 for ⁷¹Ga and 122 for ⁶⁷Zn, in mb (Pyykkö, Mol. Phys. 116, 1328, 2018), the last good to 8%. The cores are frozen, so their polarisation is left out. The atoms described are any H, any hydroxyl's O, the nearest metal to any H on metal and, where electrons are trapped, the nearby metal or pair of metals whose spheres gain most s electrons in r²SCAN. Beside an H, those must also match the metals that hold the electrons in our DFT code. If that leaves no O or no metal, the most changed one is added, which is that within 4 Å whose 1s level the defect moves most, up or down. In, Ga and Zn count as bonded to O within 2.65, 2.35 and 2.5 Å, and to H within 2.45, 2.2 and 2.25, and H to O within 1.3.", "film's_making": "The film is modelled by 8 cubic, periodic and stoichiometric cells of 180 atoms, with no surface and no hydrogen of their own. A learned potential cooled each from a melt, at 10 K/ps from 1,900 to 700 K, at no pressure. r²SCAN relaxed the cells to zero pressure, though a cube keeps a shear stress of about 1 GPa, and aged them: it put a vacancy (neutral, and +2) or a proton at each O, or a hydride beside each metal atom, relaxed, undid that and relaxed again, and kept any form that was over 0.04 eV lower with no O–O or metal–metal bond. A wider search can still find lower ones. A sputtered or ALD film isn't made so, and its structure may differ.", "known_errors": "Against PySCF's r²SCAN with all electrons in 11 small molecules, the gradients at In, Ga and Zn were on average 10 to 12% too small with the usual potentials, and 2 to 4% with semicore ones, which free the next s and p shells. With either they were about 4% too small at O, and 3% too large at H. In four cells of amorphous InGaZnO₄, semicore potentials raised In's by 10%, Ga's by 9% and Zn's by 4%. No value here is corrected for that. In five defects' cells with the usual potentials, a cutoff of 600 eV or four k-points moved an element's in r²SCAN by under 1% on average. No larger cell was tried, and no second code has repeated a film.", "lab_check": "Against seven measured couplings of Zn, Ga and O in crystalline oxides and hydroxides, r²SCAN's median miss was 20%, which misses our bar of 15%, LAK's 20% and HSE06's 18%. r²SCAN's were 20 to 26% too small at three Ga, 43% at the one Zn, and up to 17% too large at three O. With semicore potentials, which we tried afterwards, its median miss was 18%. We found none at In or H, or in a film.", "series": "Quadrupole couplings: single H atoms in oxygen vacancies in amorphous In–Ga oxide (In:Ga = 1:1)", "cell": {"name": "cell 4, site 163", "atoms_with_no_defect": "In36 Ga36 O108", "side_Å": 13.31, "film's_density_g/cm³": 6.02}, "charge": "+1", "hydrogen_is": "H on metal", "metals_about_the_vacant_site_in_the_perfect_film": "In3", "atoms_within_4_Å_of_the_defect_or_described_below,_by_their_numbers_in_this_cell,_xyz_in_Å": "the vacant site: 0.22 0.05 0.16; H 179: 0.00 0.00 0.00; In 4: -0.83 -1.67 0.18; In 3: -0.11 1.53 -1.22; O 99: 1.94 0.65 1.74; In 2: -0.16 1.28 2.25; O 122: -1.15 2.22 0.57; O 123: 0.57 -2.33 -1.22; O 156: 1.46 0.49 -2.31; O 157: -2.65 -0.87 0.74; O 136: -2.11 1.03 -1.84; Ga 58: 1.62 -1.33 -2.36; O 142: -1.11 -0.37 3.04; O 172: -0.29 -2.84 1.75; In 30: -3.28 0.98 0.11; In 23: 3.24 -0.94 1.52; O 72: 2.43 2.88 -0.05; Ga 55: 2.61 2.40 1.70; O 82: 2.61 -2.73 0.89; O 160: 1.09 2.83 2.70; O 89: 0.04 3.04 -2.57", "nuclei": [{"nucleus": "²H of atom 179", "is": "an H on metal", "neighbours_(and_how_many_O_each_metal_has)": "In at 1.87 Å (4 O), In at 1.96 Å (4 O); nearest O at 2.57 and 2.68 Å", "C_Q_MHz": {"r²SCAN": 0.055, "LAK": 0.057, "HSE06": 0.057}, "η": {"r²SCAN": 0.23, "LAK": 0.23, "HSE06": 0.24}}, {"nucleus": "¹⁷O of atom 122", "is": "the most changed O within 4 Å", "neighbours_(and_how_many_O_each_metal_has)": "In at 2.17 Å (5 O), In at 2.18 Å (4 O), In at 2.25 Å (6 O), In at 2.51 Å (6 O)", "from_the_defect_Å": 2.57, "in_the_perfect_film": "In at 2.16 Å (6 O), In at 2.25 Å (5 O), In at 2.29 Å (5 O), In at 2.32 Å (6 O)", "moved_from_there_Å": 0.16, "in_the_perfect_film_in_r²SCAN": {"C_Q_MHz": -1.97, "η": 0.61}, "C_Q_MHz": {"r²SCAN": 3.02, "LAK": 2.83, "HSE06": 3.16}, "η": {"r²SCAN": 0.7, "LAK": 0.74, "HSE06": 0.7}}, {"nucleus": "¹¹⁵In of atom 4", "is": "the nearest metal to an H on metal", "neighbours": "O at 2.04, 2.06, 2.09 and 2.23 Å; H at 1.87 Å; nearest metal Ga at 3.00 Å", "from_the_defect_Å": 1.87, "in_the_perfect_film": "O at 2.05, 2.05, 2.08, 2.10 and 2.22 Å; nearest metal Ga at 3.00 Å", "moved_from_there_Å": 0.04, "in_the_perfect_film_in_r²SCAN": {"C_Q_MHz": 237, "η": 0.24}, "C_Q_MHz": {"r²SCAN": 250, "LAK": 248, "HSE06": 263}, "η": {"r²SCAN": 0.21, "LAK": 0.21, "HSE06": 0.22}}], "other_atoms_within_4_Å": {"columns": "the atom (and its neighbours), its distance from the defect in Å, C_Q in MHz in the perfect film in r²SCAN, the same here in r²SCAN, LAK and HSE06, and η here in r²SCAN", "rows": ["In 3 (4 O and 1 H, was 5 O) 1.96 -338 258 255 272 0.91", "O 99 (In2Ga) 2.41 5.62 6.10 5.57 6.34 0.23", "In 2 (5 O) 2.45 -245 -303 -300 -318 0.57", "O 123 (InGa2) 2.69 6.33 6.44 6.04 6.63 0.34", "O 156 (InGa2) 2.78 5.95 6.19 5.72 6.42 0.16", "O 157 (In3Ga) 2.88 1.62 2.11 1.87 2.28 0.66", "O 136 (In4) 2.99 -1.41 1.56 1.37 1.69 0.70", "Ga 58 (4 O) 3.15 21.1 17.9 18.0 18.9 0.38", "O 142 (InGa2) 3.21 6.74 6.57 6.20 6.76 0.41", "O 172 (In2Ga) 3.34 3.27 3.52 3.28 3.74 0.27", "In 30 (6 O) 3.42 -382 -430 -429 -453 0.48", "In 23 (4 O) 3.46 321 299 294 317 0.85", "O 72 (Ga2) 3.60 -5.54 -5.32 -4.85 -5.61 0.85", "Ga 55 (4 O) 3.69 17.9 21.0 21.0 21.9 0.28", "O 82 (In2) 3.74 5.78 5.78 5.25 6.11 0.60", "O 160 (InGa2) 3.87 5.12 4.12 3.64 4.39 0.45", "O 89 (InGa2) 3.98 6.47 6.23 5.92 6.42 0.34"]}, "run_times": ["r²SCAN ground state, with core levels and field gradients, in VASP, 2 runs (180 atoms): 800 to 823 s each on 16 vCPUs (AMD EPYC, Intel Xeon).", "LAK ground state, with core levels and field gradients, in VASP (180 atoms): 1,170 s on 16 vCPUs (AMD EPYC).", "HSE06 ground state, with core levels and field gradients, in VASP (180 atoms): 3,722 s on 16 vCPUs (Intel Xeon)."]}